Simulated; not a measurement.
{"formula": "NiPt4Zn3", "space_group": "I4/mmm", "property": "plasma frequency and Fermi velocity", "method": {"name": "r²SCAN", "program": "The DFT code and BoltzTraP2 26.3.1", "known_error": "In our tests on 28 metals, its plasma frequencies missed the measured ones by 13% in the median and were mostly too high, most of all in the magnets Fe and FeSn, at 1.7 and 2.6 times the measured."}, "notes": ["BoltzTraP2 interpolated the bands from 2907 irreducible k-points. The sums over the Fermi surface are at 300 K, without spin–orbit coupling, averaged over magnetic domains. The plasma frequency is Drude's, unscreened. All electrons are taken to have one mean free path λ, which isn't calculated. Correlations that make electrons heavier are left out.", "These are the figures of the magnetic order that is given, and can change much with that order.", "The remaining notes are on the crystal's structure and ground state.", "r²SCAN can give a metal moments that are too large, or that the real one lacks, and can choose the wrong order."], "caution": "The crystal's structure or ground state is in some doubt; see the notes after the results.", "values": {"plasma_frequency_eV": 3.8, "rms_fermi_velocity_1e5_m_per_s": 5.1, "resistivity_times_mean_free_path_1e-16_ohm_m2": 18.5, "lowest_plasma_frequency_eV": 3.65, "highest_plasma_frequency_eV": 3.87, "resistivity_times_mean_free_path_along_best_axis_1e-16_ohm_m2": 18.1, "resistivity_times_mean_free_path_along_worst_axis_1e-16_ohm_m2": 19.6}, "structure": {"cell": {"a": 3.992, "c": 13.947}, "sites": [["Ni", "2a", 0, 0, 0], ["Pt", "8g", 0, 0.5, 0.1237], ["Zn", "2b", 0, 0, 0.5], ["Zn", "4e", 0, 0, 0.2504]], "relaxed_in": "r²SCAN", "starting_structure": "a calculated one from the Alexandria database"}, "ground_state": {"method": "r²SCAN", "program": "dft", "energy_above_hull_meV_per_atom": 4, "magnetic_order": "antiferromagnetic", "kind_of_order_is_decided_in_this_method": false}, "notes_on_the_results": {"notes": ["The plasma frequency is 3.87 eV in the ab plane and 3.65 along c, with a root mean square of 3.80. On their own k-mesh, these sums have 0.29 states per eV and atom at the Fermi level.", "The resistivity times λ is 18.1 × 10⁻¹⁶ Ω m² in the ab plane and 19.6 along c, with a harmonic mean of 18.5.", "The remaining notes are on the crystal's structure and ground state.", "The magnetic order is undecided, since the lowest states are too close to rank with confidence."]}, "run_times": {"this_property": ["r²SCAN single point with band energies, 19 runs (16 atoms, 400 k-points, spin-polarised): from 40 s (bands at 70 k-points) to 2.0 min (bands at 320 k-points) on 16 vCPUs, summing to 23 min.", "BoltzTraP2, band interpolation and Boltzmann transport, 5 runs (16 atoms): from 8 s (18 bands, 70 irreducible k-points) to 57 s (18 bands, 2,907 irreducible k-points) on 4 vCPUs (Intel Xeon), summing to 1.8 min.", "Together these used 6.3 vCPU-hours."]}}